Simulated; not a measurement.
{"subject": "A step of wet etching: the Si–O bond of Si(OH)₃–OZr(OH)₃, attacked in water by H₃PO₄, with 3 further water molecules", "context": "The cluster is a free molecule that stands for one site of a silicate of Zr, with no lattice to hold it. A metal starts with at most four neighbours here, fewer than it has in many solids, and so may react far more easily than its film. Its levels include its uptake of water, which is taken to be fast, so they aren't like for like with a nonmetal's. It can take up only the case's own few waters, which it shares with any second metal, so it may still have too few. The etchant is met in hot phosphoric acid. Clusters and etchants are crossed systematically, so this needn't be a workable etch, and one step's rate isn't a film's etch rate.", "cluster_smiles": "[OH][Zr]([OH])([OH])[O:2][Si:1](O)(O)O", "etchant_smiles": "[OH:3]P(O)(O)=O", "numbered_atoms": "1 is the centre, 2 leaves it, and 3 or an atom like it attacks. Protons on N, O, S and halogens are free to move, so the names are of the starting forms.", "total_charge": 0, "method": {"search": "A learned potential (OrbMol-v2), with a correction for the solvent that we fitted to DFT, searched at random for the complexes, intermediates and saddles, with protons passing directly or by way of the other molecules. It kept only paths on which the named etchant breaks the named bond, though a water may bind the centre too, and which leave the cluster's other bonds whole. So an attack by another of the molecules, on another bond or on a capping group may be faster. It also left out structures with a further bridge to a metal, which can be much lower. Most of that search ran on a quicker network that we taught to copy the potential, which then refined the lowest. A second search tried more of the waters on each metal, and other ways of sharing them and their protons, at the minima and saddles of the likelier paths, and a third did so again at those that then seemed to decide the barrier. DFT converged those that seemed clearly lower, and ωB97M-V chose among them. B3LYP-D4 binds each of a metal's ligands about 10 kJ/mol more weakly than ωB97M-V. That, and its liking for H₃O⁺, were then allowed for in choosing those forms, the paths and the side wells. All structures are closed shells, so no path by way of radicals, or of the solid's own electrons and holes, was searched.", "structures_and_vibrations": "B3LYP-D4 in PySCF, in a C-PCM continuum of water with SMD's radii (but at least 2 Å for metals), then converged the lowest candidates, followed each saddle downhill to both its ends by relaxations in short steps, and gave the vibrations, by differences of its forces. Its basis is def2-SVP on H to F, and def2-TZVP on heavier atoms without the main groups' f functions, with diffuse functions on N, chalcogens and halogens. Every structure, vibration and energy here is from DFT or beyond. ", "energies": "Final energies are single points by PySCF, in the def2-TZVPD basis with density fitting, in SMD's continuum of water at 25 °C, with SMD18's radii for Br and I and at least 2 Å for each metal. Elements past Kr have def2's scalar-relativistic core potentials, and there is no other relativity, no spin–orbit coupling and no counterpoise correction. The second continuum is C-PCM, with 1.2 times the van der Waals radii (1.32 Å for H, and at least 2.4 Å for metals) and no surface tensions. The values in a vacuum are on the same structures. There most ions with two or more negative charges don't bind their last electrons, which only the basis holds in. CCSD(T) is a composite estimate of its basis limit in a vacuum, with ωB97M-V's solvation energy added: Hartree–Fock in quadruple zeta, MP2's correlation extrapolated from triple and quadruple zeta (both by PySCF), and Psi4's DLPNO-CCSD(T) less its local MP2 in triple zeta, with its normal cut-offs, but for a tight one on pairs and looser ones on triples. The bases are jun-cc-pV(n+d)Z for H, B to F and Al to Cl, cc-pwCVnZ for the d block, and aug-cc-pwCVnZ less its highest diffuse shell for the heavier p block, with core potentials from Cu on. The d block's outer cores and the heavier p block's d shells are correlated, and other cores are frozen. On 14 small reactions of ours, the local approximation was 0.014 eV (0.6% of their mean size) from canonical CCSD(T) on average, and at most 0.04 eV (3%), and bound every complex a little too weakly.", "charges_and_bond_orders": "Charges, Wiberg's bond orders (both in intrinsic atomic orbitals) and frontier levels are ωB97M-V's in SMD. Atoms are numbered by their lines in that point's own structure, and angles are in degrees.", "free_energies": "A free energy adds to each method's energy the zero-point and thermal terms of a rigid rotor and harmonic oscillator, with Grimme's free-rotor entropy for soft modes, at 1 mol/L. Each state is the lowest arrangement that was found for it, with no symmetry number or entropy of conformers, so values are for one bond. Changes of conformer and of hydrogen bonds, the moves of protons away from an intermediate's centre or within the reactants' and products' complexes, and a metal's uptake of water are all taken to be fast.", "barriers_and_rates": "The barrier is the largest rise in free energy along the path, from the separate reactants, their complex, or any intermediate that is reached before that rise's top. B3LYP-D4, with estimated thermal terms, judges which minima off the path are so reached. But where such a minimum seemed deep enough to raise the barrier, and its way in lay within about 30 kJ/mol of that top, ωB97M-V at 25 °C settles it for all methods. Every method's barrier is along the path that is lowest by ωB97M-V, which needn't be its own lowest. Rates are Eyring's, with no tunnelling or recrossing. The continuum is that of pure water at 25 °C at every temperature, which is a rough stand-in for a hot or concentrated bath, and its own entropy is counted in the energy. Bringing molecules together costs a gas's entropy here, so a barrier from the separate reactants probably grows too fast with temperature, by roughly 15 kJ/mol in 100 K, and these rates give no reliable activation energy."}, "known_errors": "These calculations missed their check against measurements, in every method. On 31 measured rates of molecules in water, ωB97M-V's barriers are 13 kJ/mol (17%) off on average, which is over a hundredfold in rate. It orders 49 of 53 clearly different pairs of molecules' rates rightly, but its differences are about as far off as the measured ones are large. Against 19 etch rates of Si, Ge and their compounds, each taken as one site's barrier, it's 27 kJ/mol (30%) off, and orders only 16 of 21 clear pairs rightly, so it doesn't predict selectivities. Its 22 activation energies are 30 kJ/mol (51%) too low on average. No molecule tested an oxidation, fluoride's attack on Si, or any bond of Si or Ge but Si–O, and nothing tested HfO₂, ZrO₂, a low-k film or any III–V compound but AlN. For Si–O bonds, ωB97M-V's barriers are 13 kJ/mol (19%) too high on average for four methylsiloxanes with H₃O⁺ and OH⁻, but 30 (30%) too low against six etch rates of silica. In our own tests, three new searches in place of the one, with an earlier and less thorough way of following them up, moved 102 barriers by 4 kJ/mol (6%) on average, 13 of them by over 10, and by at most 26. Converging and vibrating the structures again in a triple-zeta basis on every atom moved 21 smaller cases' barriers by 1.2 kJ/mol (1.4%) on average, and by at most 4. The forces leave out the grid's response. Adding it, on a finer grid, moved 34 structures' free energies by 0.3 kJ/mol on average (0.4% of a typical barrier), and by at most 3.", "separate_reactants": {"about": "The zero of every level is the cluster alone at 1 mol/L, and the etchant together with its waters at 1 mol/L, each in the continuum. Its metal has taken up no more water there, so the other levels include any that it then binds.", "cluster": {"centre": "Si2", "centre's_charge": 1.95, "centre's_neighbours": [{"atoms": "Si2–O5", "group": "O(Zr), which leaves", "length_ang": 1.606, "bond_order": 0.8, "charge": -0.96, "hydrogen_bonds_accepted": 0}, {"atoms": "Si2–O1", "group": "OH", "length_ang": 1.646, "bond_order": 0.73, "charge": -0.92, "hydrogen_bonds_accepted": 0, "angle_from_the_leaving_atom": 112}, {"atoms": "Si2–O3", "group": "OH", "length_ang": 1.641, "bond_order": 0.73, "charge": -0.93, "hydrogen_bonds_accepted": 0, "angle_from_the_leaving_atom": 114}, {"atoms": "Si2–O4", "group": "OH", "length_ang": 1.641, "bond_order": 0.73, "charge": -0.92, "hydrogen_bonds_accepted": 0, "angle_from_the_leaving_atom": 107}], "highest_filled_eV": -11.077, "lowest_empty_eV": 0.472, "imaginary_modes_counted_as_real_per_cm": ["19i"]}, "etchant_with_its_waters": {"molecules": "H₃PO₄ + 3 H₂O", "highest_filled_eV": -11.023, "imaginary_modes_counted_as_real_per_cm": ["14i"]}}, "mechanism": "associative: the centre takes a new group, and the bond breaks afterwards", "lowest_path_found": [{"point": "the reactants' complex", "molecules": "SiZrH₁₁O₉⁺ + H₂PO₄⁻ + H₂O", "free_energy_at_25_C_kJ_per_mol": {"ωB97M-V": -62.3, "PBE0-D3(BJ)": -53.5, "r²SCAN-D4": -65.4, "LC-ωPBE-D3(BJ)": -59.0, "ωB97M-V in C-PCM": -79.2}, "energy_without_thermal_terms_by_ωB97M-V_kJ_per_mol": -155.9, "centre": "Si6", "centre's_charge": 1.93, "centre's_neighbours": [{"atoms": "Si6–O5", "group": "O(Zr), which leaves", "length_ang": 1.605, "bond_order": 0.81, "charge": -0.94, "hydrogen_bonds_accepted": 0}, {"atoms": "Si6–O7", "group": "OH", "length_ang": 1.632, "bond_order": 0.76, "charge": -0.94, "hydrogen_bonds_accepted": 0, "angle_from_the_leaving_atom": 114}, {"atoms": "Si6–O8", "group": "OH", "length_ang": 1.639, "bond_order": 0.75, "charge": -0.91, "hydrogen_bonds_accepted": 0, "angle_from_the_leaving_atom": 108}, {"atoms": "Si6–O9", "group": "OH", "length_ang": 1.667, "bond_order": 0.67, "charge": -0.88, "hydrogen_bonds_accepted": 1, "angle_from_the_leaving_atom": 111}]}, {"point": "saddle 1", "what": "Between the two ends of its descents, Si6–O14 forms.", "unstable_mode_per_cm": "133i", "that_mode_mostly_changes": ["Si6–O14"], "free_energy_at_25_C_kJ_per_mol": {"ωB97M-V": -5.6, "PBE0-D3(BJ)": 9.0, "r²SCAN-D4": -7.5, "LC-ωPBE-D3(BJ)": -3.0, "ωB97M-V in C-PCM": -21.9}, "energy_without_thermal_terms_by_ωB97M-V_kJ_per_mol": -94.9, "centre": "Si6", "centre's_charge": 1.89, "centre's_neighbours": [{"atoms": "Si6–O5", "group": "OH(Zr), which leaves", "length_ang": 1.68, "bond_order": 0.62, "charge": -0.86, "hydrogen_bonds_accepted": 0}, {"atoms": "Si6–O7", "group": "OH", "length_ang": 1.647, "bond_order": 0.75, "charge": -0.9, "hydrogen_bonds_accepted": 0, "angle_from_the_leaving_atom": 120}, {"atoms": "Si6–O8", "group": "OH", "length_ang": 1.699, "bond_order": 0.62, "charge": -0.89, "hydrogen_bonds_accepted": 1, "angle_from_the_leaving_atom": 94}, {"atoms": "Si6–O9", "group": "OH", "length_ang": 1.644, "bond_order": 0.75, "charge": -0.91, "hydrogen_bonds_accepted": 0, "angle_from_the_leaving_atom": 115}, {"atoms": "Si6–O14", "group": "O(P)", "length_ang": 2.186, "bond_order": 0.27, "charge": -1.03, "hydrogen_bonds_accepted": 0, "angle_from_the_leaving_atom": 84}]}, {"point": "intermediate 1", "what": "an adduct", "molecules": "SiZrH₁₃PO₁₃ + H₂O", "free_energy_at_25_C_kJ_per_mol": {"ωB97M-V": -6.5, "PBE0-D3(BJ)": 5.2, "r²SCAN-D4": -8.4, "LC-ωPBE-D3(BJ)": -7.8, "ωB97M-V in C-PCM": -24.9}, "energy_without_thermal_terms_by_ωB97M-V_kJ_per_mol": -100.1, "centre": "Si6", "centre's_charge": 1.89, "centre's_neighbours": [{"atoms": "Si6–O5", "group": "OH(Zr), which leaves", "length_ang": 1.821, "bond_order": 0.47, "charge": -0.82, "hydrogen_bonds_accepted": 0}, {"atoms": "Si6–O7", "group": "OH", "length_ang": 1.726, "bond_order": 0.63, "charge": -0.95, "hydrogen_bonds_accepted": 0, "angle_from_the_leaving_atom": 177}, {"atoms": "Si6–O8", "group": "OH", "length_ang": 1.687, "bond_order": 0.66, "charge": -0.86, "hydrogen_bonds_accepted": 1, "angle_from_the_leaving_atom": 86}, {"atoms": "Si6–O9", "group": "OH", "length_ang": 1.686, "bond_order": 0.68, "charge": -0.88, "hydrogen_bonds_accepted": 1, "angle_from_the_leaving_atom": 86}, {"atoms": "Si6–O10", "group": "O(P)", "length_ang": 1.701, "bond_order": 0.6, "charge": -0.98, "hydrogen_bonds_accepted": 0, "angle_from_the_leaving_atom": 90}]}, {"point": "saddle 2", "what": "Between the two ends of its descents, Si6–O5 breaks.", "unstable_mode_per_cm": "141i", "that_mode_mostly_changes": ["O5–Si6"], "free_energy_at_25_C_kJ_per_mol": {"ωB97M-V": 6.4, "PBE0-D3(BJ)": 21.0, "r²SCAN-D4": 4.8, "LC-ωPBE-D3(BJ)": 10.5, "ωB97M-V in C-PCM": -9.9}, "energy_without_thermal_terms_by_ωB97M-V_kJ_per_mol": -88.5, "centre": "Si6", "centre's_charge": 1.91, "centre's_neighbours": [{"atoms": "Si6–O5", "group": "OH(Zr), which leaves", "length_ang": 2.326, "bond_order": 0.19, "charge": -0.81, "hydrogen_bonds_accepted": 0}, {"atoms": "Si6–O7", "group": "OH", "length_ang": 1.627, "bond_order": 0.79, "charge": -0.92, "hydrogen_bonds_accepted": 0, "angle_from_the_leaving_atom": 83}, {"atoms": "Si6–O8", "group": "OH", "length_ang": 1.665, "bond_order": 0.7, "charge": -0.88, "hydrogen_bonds_accepted": 1, "angle_from_the_leaving_atom": 77}, {"atoms": "Si6–O9", "group": "OH", "length_ang": 1.675, "bond_order": 0.69, "charge": -0.94, "hydrogen_bonds_accepted": 0, "angle_from_the_leaving_atom": 179}, {"atoms": "Si6–O13", "group": "O(P)", "length_ang": 1.662, "bond_order": 0.65, "charge": -0.98, "hydrogen_bonds_accepted": 0, "angle_from_the_leaving_atom": 81}]}, {"point": "the products' complex", "molecules": "SiH₄PO₇⁻ + ZrH₉O₆⁺ + H₂O", "free_energy_at_25_C_kJ_per_mol": {"ωB97M-V": -33.6, "PBE0-D3(BJ)": -26.7, "r²SCAN-D4": -37.8, "LC-ωPBE-D3(BJ)": -34.3, "ωB97M-V in C-PCM": -35.9}, "energy_without_thermal_terms_by_ωB97M-V_kJ_per_mol": -123.0, "centre": "Si6", "centre's_charge": 1.95, "centre's_neighbours": [{"atoms": "Si6–O5", "group": "OH(Zr), which leaves", "length_ang": 3.616, "bond_order": 0, "charge": -0.8, "hydrogen_bonds_accepted": 2}, {"atoms": "Si6–O7", "group": "OH", "length_ang": 1.631, "bond_order": 0.77, "charge": -0.93, "hydrogen_bonds_accepted": 0}, {"atoms": "Si6–O8", "group": "OH", "length_ang": 1.631, "bond_order": 0.76, "charge": -0.91, "hydrogen_bonds_accepted": 0}, {"atoms": "Si6–O9", "group": "OH", "length_ang": 1.623, "bond_order": 0.78, "charge": -0.94, "hydrogen_bonds_accepted": 0}, {"atoms": "Si6–O12", "group": "O(P)", "length_ang": 1.648, "bond_order": 0.67, "charge": -0.99, "hydrogen_bonds_accepted": 0}]}], "barrier": {"at_25_C_kJ_per_mol": {"ωB97M-V": 68.7, "PBE0-D3(BJ)": 74.4, "r²SCAN-D4": 70.2, "LC-ωPBE-D3(BJ)": 69.5, "ωB97M-V in C-PCM": 69.3}, "range_over_the_methods_kJ_per_mol": 5.7, "that_range_as_percent_of_ωB97M-V's_barrier": 8, "by_ωB97M-V_it_runs": "from the reactants' complex to saddle 2", "its_parts_by_ωB97M-V_kJ_per_mol": {"energy_in_a_vacuum": 87.5, "the_continuum": -20.1, "zero_point_energy": -2.7, "thermal_enthalpy": -2.8, "minus_T_times_entropy": 6.9}, "the_same_rise_by_the_structures'_B3LYP-D4_kJ_per_mol": 76.6}, "rates": [{"celsius": 25, "barrier_by_ωB97M-V_kJ_per_mol": 68.7, "log10_of_the_rate_per_second_with_1_mol_per_L_of_etchant": {"ωB97M-V": 0.8, "PBE0-D3(BJ)": -0.2, "r²SCAN-D4": 0.5, "LC-ωPBE-D3(BJ)": 0.6, "ωB97M-V in C-PCM": 0.7}}, {"celsius": 80, "barrier_by_ωB97M-V_kJ_per_mol": 69.7, "log10_of_the_rate_per_second_with_1_mol_per_L_of_etchant": {"ωB97M-V": 2.6, "PBE0-D3(BJ)": 1.7, "r²SCAN-D4": 2.3, "LC-ωPBE-D3(BJ)": 2.4, "ωB97M-V in C-PCM": 2.5}}, {"celsius": 160, "barrier_by_ωB97M-V_kJ_per_mol": 71.1, "log10_of_the_rate_per_second_with_1_mol_per_L_of_etchant": {"ωB97M-V": 4.4, "PBE0-D3(BJ)": 3.7, "r²SCAN-D4": 4.2, "LC-ωPBE-D3(BJ)": 4.3, "ωB97M-V in C-PCM": 4.3}}], "net_reaction": {"about": "That bond's reaction with the neutral reagent, between separate molecules in the continuum with no explicit water, each at 1 mol/L but for water, which is pure. Against eight measured equilibria, ωB97M-V's net reactions are 28 kJ/mol (109%) too favourable for the four in which HF replaces a borate's OH, and 6 (47%) off on average for the rest.", "smiles": "O=P(O)(O)O + O[Si](O)(O)[O][Zr]([OH])([OH])[OH] >> O=P(O)(O)O[Si](O)(O)O + [OH][Zr]([OH])([OH])[OH]", "free_energy_at_25_C_kJ_per_mol": {"ωB97M-V": 20.1, "PBE0-D3(BJ)": 20.3, "r²SCAN-D4": 19.4, "LC-ωPBE-D3(BJ)": 20.5, "CCSD(T)": 21.5, "ωB97M-V in C-PCM": 18.0}, "energy_without_thermal_terms_by_ωB97M-V_kJ_per_mol": 21.8}, "other_saddles_or_held_points": {"about": "These are the structures' own B3LYP-D4 energies, with no thermal terms, above the reactants' complex. None is on the paths above.", "list": [{"between": ["an adduct", "an adduct"], "is_a_saddle": true, "energy_kJ_per_mol": 67.3, "changing_bonds_ang": ["O–H 1.25", "O–H 1.17"]}, {"between": ["intermediate 1", "an adduct"], "is_a_saddle": true, "energy_kJ_per_mol": 68.6, "changing_bonds_ang": ["O–H 1.21", "O–H 1.20"]}, {"between": ["an adduct", "an adduct"], "is_a_saddle": true, "energy_kJ_per_mol": 85.1, "changing_bonds_ang": ["O–H 1.27", "O–H 1.49", "O–H 1.04", "O–H 1.15"]}]}, "starts_in_the_search": 10005, "series": ["Si(OH)₃ bound to a metal through O, in which what changes is the group that leaves", "Si(OH)₃–OZr(OH)₃ with each etchant"], "structures_ang": {"the separate cluster": ["O 0.551 -0.863 -2.465", "Si 1.093 -1.087 -0.927", "O 0.850 -2.677 -0.603", "O 2.706 -0.822 -0.790", "O 0.374 -0.093 0.111", "Zr -0.959 0.975 1.136", "O -1.797 2.242 -0.129", "O -0.093 1.883 2.666", "O -2.342 -0.222 1.905", "H 0.480 0.044 -2.799", "H -1.749 3.208 -0.177", "H 3.302 -1.321 -1.368", "H -0.033 -3.050 -0.747", "H 0.793 2.274 2.696", "H -3.176 -0.490 1.492"], "the reactants' complex": ["O 1.227 1.179 -0.093", "Zr 1.269 -0.296 1.686", "O 3.204 0.090 1.796", "O 1.084 -1.327 3.373", "O 1.192 -1.769 0.317", "Si 0.779 -2.451 -1.076", "O -0.806 -2.819 -1.202", "O 1.660 -3.823 -1.235", "O 1.060 -1.409 -2.346", "O -0.918 0.262 -3.041", "P -1.766 0.731 -1.779", "O -3.099 1.294 -2.453", "O -1.117 1.910 -1.099", "O -2.055 -0.461 -0.894", "O 0.832 1.715 2.705", "O -0.993 -0.162 1.504", "O -1.432 2.535 1.534", "H 1.774 0.926 -0.852", "H 3.833 0.711 1.406", "H 0.332 -1.770 3.790", "H -1.402 -2.028 -1.136", "H 1.541 -4.361 -2.033", "H 1.923 -0.970 -2.399", "H -0.157 -0.346 -2.818", "H -3.640 0.622 -2.902", "H -1.423 2.442 0.549", "H 1.576 2.338 2.729", "H 0.052 2.211 2.339", "H -1.392 -0.356 0.604", "H -1.382 0.709 1.740", "H -2.111 3.188 1.759", "H 0.355 1.487 -0.472"], "saddle 1": ["O 2.492 -1.730 -0.388", "Zr 1.802 0.313 -1.104", "O 3.682 0.871 -1.230", "O 1.484 -0.302 -2.964", "O -0.151 -0.717 -0.550", "Si -0.756 -1.691 0.678", "O -0.250 -1.454 2.227", "O 0.297 -2.979 0.336", "O -2.187 -2.430 0.348", "O -1.578 2.153 -0.233", "P -1.687 1.476 1.199", "O -2.989 2.161 1.830", "O -0.452 1.771 2.004", "O -2.065 0.013 1.082", "O 1.784 0.712 1.147", "O 0.798 2.103 -1.162", "O -1.950 0.184 -2.204", "H 3.216 -1.794 0.254", "H 4.435 1.060 -0.656", "H 0.700 -0.671 -3.394", "H -0.693 -0.739 2.706", "H 0.358 -3.678 1.003", "H -2.962 -1.866 0.489", "H -2.149 0.981 -1.671", "H -2.905 3.119 1.975", "H -0.861 -0.403 -1.203", "H 0.946 1.138 1.514", "H 2.014 -0.009 1.754", "H 1.251 2.920 -0.904", "H -0.616 2.168 -0.608", "H -2.768 -0.338 -2.197", "H 1.760 -2.343 -0.081"], "intermediate 1": ["O -0.169 0.700 2.463", "Zr -0.333 1.811 0.468", "O 1.701 1.852 0.658", "O -0.889 3.514 1.242", "O -0.259 -0.272 -0.288", "Si 0.617 -1.861 -0.126", "O 1.358 -3.412 0.027", "O 1.042 -1.347 1.424", "O -0.871 -2.573 -0.469", "O 1.666 -1.421 -1.391", "P 2.228 -0.237 -2.248", "O 1.019 0.514 -2.919", "O 2.950 0.756 -1.271", "O 3.163 -0.742 -3.282", "O -2.478 1.165 0.627", "O -0.302 2.220 -1.525", "O -3.069 -1.389 0.658", "H -1.011 0.462 2.883", "H 2.168 1.707 1.493", "H -1.495 4.156 1.628", "H 2.318 -3.416 -0.081", "H 1.543 -2.004 1.929", "H -0.834 -3.539 -0.530", "H 2.428 1.179 -0.487", "H 0.500 1.203 -2.365", "H -2.318 -1.865 0.224", "H -3.096 1.651 1.196", "H -2.739 0.189 0.643", "H -0.864 -0.330 -1.043", "H -0.417 3.100 -1.912", "H -3.853 -1.607 0.132", "H 0.297 -0.162 2.241"], "saddle 2": ["O 0.155 2.576 0.648", "Zr 0.236 1.572 -1.092", "O -1.999 1.620 -0.998", "O 0.438 2.863 -2.586", "O 0.511 -0.187 -0.082", "Si -0.134 -1.072 1.970", "O -0.530 0.471 2.298", "O 1.472 -1.500 1.876", "O -0.581 -1.718 3.449", "O -2.898 -0.611 -0.140", "P -2.075 -1.865 -0.274", "O -3.013 -3.155 -0.083", "O -1.089 -1.990 0.965", "O -1.353 -2.090 -1.571", "O -0.317 0.039 -2.674", "O 2.453 1.428 -1.152", "O 3.485 0.113 0.859", "H -0.367 3.355 0.887", "H -2.395 0.736 -0.665", "H 0.855 2.943 -3.454", "H -0.259 1.219 1.715", "H 1.788 -1.984 2.654", "H -0.707 -2.677 3.477", "H -2.375 2.318 -0.439", "H 2.765 -0.474 1.196", "H 0.928 -0.938 -0.524", "H -0.825 0.314 -3.452", "H -0.741 -0.804 -2.309", "H 3.017 2.163 -1.440", "H 2.915 0.933 -0.401", "H 4.217 -0.481 0.633", "H -3.575 -3.121 0.710"], "the products' complex": ["O 1.053 1.175 -0.184", "Zr -1.192 1.329 -0.224", "O -0.860 1.814 1.959", "O -3.008 1.993 -0.283", "O -1.471 -0.606 0.397", "Si 0.684 -2.217 -2.018", "O -0.869 -2.426 -1.569", "O 1.160 -3.435 -2.993", "O 0.905 -0.856 -2.873", "O 0.267 -2.319 1.436", "P 1.754 -2.097 0.908", "O 1.651 -2.217 -0.683", "O 2.177 -0.668 1.210", "O 2.615 -3.190 1.435", "O -0.563 3.543 -0.421", "O -0.856 1.006 -2.200", "O 0.958 0.523 3.301", "H 1.510 0.454 0.373", "H -0.174 1.302 2.503", "H -3.769 2.579 -0.364", "H -1.222 -1.792 -0.896", "H 1.301 -4.314 -2.610", "H -1.550 1.141 -2.861", "H -0.386 -1.622 1.126", "H -2.306 -0.827 0.841", "H -1.167 4.235 -0.105", "H 0.330 3.808 -0.142", "H 1.452 0.030 2.594", "H -0.760 2.750 2.194", "H 0.262 -0.112 -2.680", "H 0.580 -0.162 3.873", "H 1.497 1.177 -1.046"]}, "run_times": ["search by a learned potential (OrbMol-v2) plus a model of solvation (32 atoms): 1,412 s on 32 vCPUs (Intel Xeon).", "convergence of saddles, with the descents to their ends, by B3LYP-D4 in C-PCM water, in PySCF, 5 runs (32 atoms): 1,088 to 2,606 s each on 16 vCPUs (AMD EPYC, Intel Xeon).", "relaxation of the lowest candidates by B3LYP-D4 in C-PCM water, in PySCF, 4 runs (32 atoms): 171 to 1,119 s each on 16 vCPUs (AMD EPYC, Intel Xeon).", "search by a learned potential (OrbMol-v2) plus a model of solvation, 6 runs (14 to 32 atoms): 178 to 1,670 s each on 16 vCPUs (AMD EPYC, Intel Xeon).", "vibrations by B3LYP-D4 in C-PCM water, in PySCF, 5 runs (32 atoms): 1,337 to 1,623 s each on 32 vCPUs (AMD EPYC, Intel Xeon).", "def2-TZVPD single points in PySCF, in four functionals in SMD water, and in ωB97M-V also in C-PCM and a vacuum, 6 runs (32 atoms): 1,299 to 1,848 s each on 8 vCPUs (AMD EPYC, Intel Xeon).", "relaxation of the lowest candidates by B3LYP-D4 in C-PCM water, in PySCF, 2 runs (14 to 15 atoms): 173 to 377 s each on 8 vCPUs (Intel Xeon).", "vibrations by B3LYP-D4 in C-PCM water, in PySCF, 4 runs (14 to 17 atoms): 196 to 213 s each on 16 vCPUs (AMD EPYC).", "relaxation of the lowest candidates by B3LYP-D4 in C-PCM water, in PySCF, 4 runs (8 to 17 atoms): 66 to 276 s each on 4 vCPUs (AMD EPYC, Intel Xeon).", "def2-TZVPD single points in PySCF, in four functionals in SMD water, and in ωB97M-V also in C-PCM and a vacuum, 6 runs (8 to 17 atoms): 120 to 393 s each on 4 vCPUs (AMD EPYC, Intel Xeon).", "search by a learned potential (OrbMol-v2) plus a model of solvation, 2 runs (8 to 9 atoms): 161 to 228 s each on 4 vCPUs (AMD EPYC).", "vibrations by B3LYP-D4 in C-PCM water, in PySCF, 2 runs (8 to 9 atoms): 79 to 128 s each on 4 vCPUs (AMD EPYC)."]}